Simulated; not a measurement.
{"formula": "TlBa2F8", "space_group": "Imm2", "property": "relaxed structure and formation energy", "method": {"name": "r²SCAN", "program": "our DFT code", "known_error": "On oxides and halides in our tests, it missed measured formation enthalpies by 0.07 eV per atom and volumes by 1% on average. Its competing phases and elements may have used any of our builds. Put on one zero, their energies agreed within 0.13 meV per atom in nine of ten, but about one magnetic run in fifty ended in another state."}, "notes": ["A learned potential took the relaxation's first steps, and DFT finished it. No distortion of lower symmetry was looked for, except any that an order of spins or orbitals brings, so the crystal may be unstable against one.", "The values with spin–orbit coupling rest on a further run, with no atom moved and the spins started along c. All the others leave it out. In our tests on six compounds, our DFT code and VASP differed by 0.01 eV per atom on average in the coupling's effect on the formation energy.", "The hull is built from a list of measured and predicted phases of these elements, in the same method. Most of those were relaxed by a learned potential and then loosely by DFT, which in a few left the potential's cell as it was.", "Without spin–orbit coupling, which lowers free atoms of Tl, Pb, Bi and Po, the cohesive energy is too high.", "The states at the Fermi level are averaged over about 0.1 eV.", "A label such as F1 counts that element's sites, in the structure's order.", "The formation energy is relative to hcp Tl, bcc Ba and F₂ molecules.", "Our list of phases has no other structure of this formula, so none was compared.", "Without a U, r²SCAN can turn an insulating oxide or halide with moments into a metal.", "r²SCAN can give a metal moments that are too large, or that the real one lacks, and can choose the wrong order."], "caution": "Some of these results are doubtful; see the notes after them.", "values": {"formation_energy_eV_per_atom": -3.002, "energy_above_hull_meV_per_atom": 71, "cohesive_energy_eV_per_atom": 4.2, "band_gap_eV": 0.0, "states_at_fermi_level_per_eV_per_atom": 0.47, "unenhanced_sommerfeld_coefficient_mJ_per_K2_per_mol_of_atoms": 1.1, "density_g_per_cm3": 6.29, "volume_Å3_per_atom": 15.15, "magnetic_order": "ferromagnetic", "kind_of_order_is_decided_in_this_method": false, "net_moment_μB_per_formula_unit": 1.0, "formation_energy_with_spin_orbit_eV_per_atom": -2.991, "band_gap_with_spin_orbit_eV": 0.0, "states_at_fermi_level_with_spin_orbit_per_eV_per_atom": 0.47, "dimensions_of_bonding": 3, "is_polar": true, "nearest_neighbours_Å": {"Tl–F": 2.16, "F–F": 2.58, "Ba–F": 2.66}, "neighbours": {"Tl": "6 F (4 at 2.16 and 2 at 2.22 Å) [TlF₆ trigonal prism]", "Ba": "12 F at 2.66 to 2.89 Å [BaF₁₂ anticuboctahedron]", "F1": "1 Tl at 2.22 Å and 2 Ba at 2.66 Å", "F2": "2 F at 2.58 Å and 4 Ba (1 at 2.75, 1 at 2.80 and 2 at 2.87 Å)", "F3": "1 Tl at 2.16 Å and 3 Ba (1 at 2.79, 1 at 2.81 and 1 at 2.89 Å)"}, "lowest_mixture_of_other_formulas": [{"formula": "TlBa2F7", "space_group": "P2_1/c", "share_of_atoms": 0.909, "formation_energy_eV_per_atom": -3.375, "structure_is_from": "the Materials Project"}, {"formula": "F2", "space_group": "C2/c", "share_of_atoms": 0.091, "formation_energy_eV_per_atom": -0.048, "structure_is_from": "the Materials Project"}], "energy_above_that_mixture_meV_per_atom": 71}, "structure": {"cell": {"a": 5.689, "b": 12.667, "c": 4.626}, "sites": [["Tl", "2a", 0, 0, 0], ["Ba", "4d", 0, 0.3263, 0.0977], ["F", "4c", 0.2383, 0, 0.6194], ["F", "4d", 0, 0.2055, 0.6047], ["F", "8e", 0.2431, 0.1262, 0.1007]], "relaxed_in": "r²SCAN", "before_relaxation": {"source": "a calculated one from the Alexandria database", "space_group": "Imm2", "cell": {"a": 5.657, "b": 13.383, "c": 4.659}, "sites": [["Tl", "2a", 0, 0, 0], ["Ba", "4d", 0, 0.3283, 0.0846], ["F", "4c", 0.24, 0, 0.608], ["F", "4d", 0, 0.215, 0.5893], ["F", "8e", 0.2428, 0.1227, 0.0884]]}}, "notes_on_the_results": {"notes": ["Through its 6 F, Tl shares edges with 6 Ba, and corners with 4 Ba. Through its 12 F, Ba shares faces with 6 Ba, edges with 3 Tl and 1 Ba, and corners with 2 Tl and 2 Ba.", "The magnetic order is undecided, since the lowest states are too close to rank with confidence.", "Its Fermi level lies about 0.3 eV below a gap of about 3.8 eV, with 1 hole between them for every 11 atoms."]}, "run_times": {"relaxation_and_ground_state": ["The learned potential PET-MAD, first guess at the structure, which DFT may not use (11 atoms): 15 s on 4 vCPUs (AMD EPYC).", "Our DFT code, r²SCAN single point, 6 runs (11 atoms): from 16 s (160 k-points, light settings) to 47 s (240 k-points, spin-polarised, light settings) on 4 vCPUs (Intel Xeon), summing to 3.2 min.", "Our DFT code, r²SCAN single point, 13 runs (spin-polarised): from 10 s (11 atoms, 160 k-points, light settings) to 8.2 min (44 atoms, 144 k-points) on 16 vCPUs (Intel Xeon), summing to 15 min.", "Our DFT code, r²SCAN relaxation (11 atoms, 240 k-points, spin-polarised, 7 steps): 28 s on 16 vCPUs (Intel Xeon).", "Our DFT code, r²SCAN single point with band energies, 2 runs (11 atoms, 576 k-points, spin-polarised): 33 s (bands at 11 k-points) and 45 s (bands at 210 k-points) on 16 vCPUs (Intel Xeon).", "Our DFT code, r²SCAN single point with density of states (11 atoms, 135 k-points, 1,080-point k-mesh for the density of states, spin-polarised): 49 s on 16 vCPUs (Intel Xeon).", "Our DFT code, r²SCAN+SOC single point with density of states (11 atoms, 135 k-points, 1,080-point k-mesh for the density of states): 58 s on 16 vCPUs (Intel Xeon).", "Together these used 5.2 vCPU-hours."]}}